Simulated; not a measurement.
{"formula": "NaFeF3", "space_group": "Cmcm", "property": "Bader charges", "method": {"name": "r²SCAN+U (U = 2.5 eV on Fe), with Bader's analysis of the density", "program": "our DFT code", "known_error": "In our tests on over 100 crystals, our DFT code's and VASP's mean charges of an element differed by 0.01 e in the median, and by about 0.3 e at most, in perchlorates, where our DFT code's match a calculation with all the electrons."}, "notes": ["A Bader charge is not an oxidation state: in a salt it's usually smaller, and in an alloy it also counts how the atoms share the space.", "Our own script averages the atoms' charges, and gives any maximum of the density on a bond between two like atoms of a non-metal or metalloid to those atoms.", "The remaining notes are on the crystal's structure and ground state.", "The measured crystal that matches it was made under high pressure, and may be only metastable at normal pressure.", "In our tests on five chlorides and bromides, the gap in r²SCAN with a U was up to 1.5 eV too narrow. We have tested no fluoride, whose gap may be several eV too narrow.", "r²SCAN+U can choose the wrong magnetic order, or give one to a crystal that really has none."], "values": {"mean_charges_e": {"Na": 0.91, "Fe": 1.58, "F": -0.83}, "mean_basin_volumes_Å3": {"Na": 7.9, "Fe": 9.6, "F": 13.7}}, "structure": {"cell": {"a": 3.123, "b": 10.176, "c": 7.372}, "sites": [["Na", "4c", 0, 0.25, 0.25], ["Fe", "4a", 0, 0, 0], ["F", "4c", 0, 0.9159, 0.25], ["F", "8f", 0, 0.3684, 0.5588]], "relaxed_in": "r²SCAN+U (U = 2.5 eV on Fe)", "starting_structure": "a measured one from the Crystallography Open Database"}, "ground_state": {"method": "r²SCAN+U", "program": "our DFT code", "energy_above_hull_meV_per_atom": 5, "magnetic_order": "antiferromagnetic"}, "run_times": {"this_property": ["Our DFT code, r²SCAN+U single point with Bader charges (10 atoms, 400 k-points, spin-polarised): 25 s on 16 vCPUs (AMD EPYC)."]}}